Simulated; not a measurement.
{"formula": "Tl2ZrBr5F", "space_group": "I4mm", "property": "relaxed structure and formation energy", "method": {"name": "r²SCAN+rVV10", "program": "our DFT code"}, "notes": ["The values with spin–orbit coupling rest on a further run, with no atom moved. All the others leave it out. In our tests on six compounds, our DFT code and VASP differed by 0.01 eV per atom on average in the coupling's effect on the formation energy.", "The hull is built from a list of measured and predicted phases of these elements, in the same method. Most of those were relaxed by a learned potential and then loosely by DFT, which in a few left the potential's cell as it was.", "In our tests the cohesive energies of 22 transition metals missed by 0.4 eV per atom on average, and a compound carries its elements' errors in proportion.", "Without spin–orbit coupling, which lowers free atoms of Tl, Pb, Bi and Po, the cohesive energy is too high.", "A label such as Br1 counts that element's sites, in the structure's order.", "Our list of phases has no other structure of this formula, so none was compared.", "The gap of a halide in r²SCAN+rVV10 is typically 25 to 35% too narrow, by our tests."], "caution": "Some of these results are doubtful; see the notes after them.", "structure": {"cell": {"a": 7.48, "c": 9.688}, "sites": [["Tl", "4b", 0, 0.5, 0], ["Zr", "2a", 0, 0, 0.2559], ["Br", "2a", 0, 0, 0.9859], ["Br", "8c", 0.2494, 0.2494, 0.2464], ["F", "2a", 0, 0, 0.456]], "relaxed_in": "r²SCAN+rVV10", "before_relaxation": {"source": "a calculated one from the Alexandria database", "space_group": "I4mm", "cell": {"a": 7.696, "c": 10.641}, "sites": [["Tl", "4b", 0, 0.5, 0], ["Zr", "2a", 0, 0, 0.1983], ["Br", "2a", 0, 0, 0.9478], ["Br", "8c", 0.2454, 0.2454, 0.1925], ["F", "2a", 0, 0, 0.3832]]}}, "values": {"formation_energy_eV_per_atom": -1.633, "energy_above_hull_meV_per_atom": 63, "cohesive_energy_eV_per_atom": 3.74, "band_gap_eV": 2.65, "gap_is_direct": false, "least_direct_gap_eV": 2.7, "density_g_per_cm3": 5.63, "volume_Å3_per_atom": 30.12, "magnetic_order": "none", "formation_energy_with_spin_orbit_eV_per_atom": -1.588, "band_gap_with_spin_orbit_eV": 2.57, "least_direct_gap_with_spin_orbit_eV": 2.57, "dimensions_of_bonding": 3, "is_polar": true, "nearest_neighbours_Å": {"Zr–F": 1.94, "Zr–Br": 2.62, "Tl–Br": 3.56}, "neighbours": {"Tl": "10 Br (4 at 3.56, 4 at 3.61 and 2 at 3.74 Å)", "Zr": "1 F at 1.94 Å and 5 Br (1 at 2.62 and 4 at 2.64 Å) [ZrFBr₅ octahedron]", "Br1": "1 Zr at 2.62 Å and 4 Tl at 3.74 Å", "Br2": "1 Zr at 2.64 Å and 4 Tl (2 at 3.56 and 2 at 3.61 Å)", "F": "1 Zr at 1.94 Å"}, "shortest_distances_of_other_pairs_Å": {"Tl–F": 3.76}, "lowest_mixture_of_other_formulas": [{"formula": "Tl2ZrBr6", "space_group": "P2_1/c", "share_of_atoms": 0.75, "formation_energy_eV_per_atom": -1.362, "structure_is_from": "Alexandria"}, {"formula": "ZrF4", "space_group": "P2_1/c", "share_of_atoms": 0.139, "formation_energy_eV_per_atom": -4.088, "structure_is_from": "the Materials Project"}, {"formula": "TlBr", "space_group": "Pm-3m", "share_of_atoms": 0.111, "formation_energy_eV_per_atom": -0.954, "structure_is_from": "the Materials Project"}], "energy_above_that_mixture_meV_per_atom": 63}, "notes_on_the_results": {"notes": ["DFT reaches this structure both by itself and after a learned potential has taken the relaxation's first steps. No distortion of lower symmetry was looked for, except any that an order of spins or orbitals brings, so the crystal may be unstable against one.", "The crystal's relaxation moved far from the starting structure.", "Through its 10 Br, Tl shares faces with 6 Tl and 2 Zr, edges with 2 Zr, and corners with 10 Tl. Through its 5 Br and 1 F, Zr shares faces with 4 Tl, and edges with 4 Tl.", "The crystal's strongest bonds, judged by their lengths, formed layers before its relaxation, and now form a three-dimensional network. A bond that joins them, Tl–Br, has shortened from 4.26 to 3.61 Å.", "The formation energy is relative to hcp Tl, ω-Zr (lower in r²SCAN+rVV10 than its usual form), solid Br₂ and F₂ molecules.", "No moments survive from a start with parallel spins.", "The band gap is indirect, from the zone-boundary point k = (0.5, 0.5, 0) to Γ. The least direct gap lies at Γ. Here k is in the reciprocal axes of the conventional cell."], "on_the_method": {"known_error": "On compounds with a large volume per atom in our tests, it missed measured formation enthalpies by 0.06 eV per atom and volumes by 1.7% on average. Its competing phases and elements may have used any of our builds. Put on one zero, their energies agreed within 0.13 meV per atom in nine of ten, but about one magnetic run in fifty ended in another state."}}, "run_times": {"relaxation_and_ground_state": ["The learned potential PET-MAD, first guess at the structure, which DFT may not use (9 atoms): 15 s on 4 vCPUs (AMD EPYC).", "Our DFT code, r²SCAN+rVV10 single point, 3 runs (9 atoms): from 8 s (3×3×3 k-mesh) to 13 s (3×3×3 k-mesh, spin-polarised) on 4 vCPUs (Intel Xeon), summing to 34 s.", "Our DFT code, r²SCAN+rVV10 relaxation, 3 runs (9 atoms): from 15 s (3×3×3 k-mesh, 4 steps) to 42 s (45 k-points, 8 steps) on 4 vCPUs (Intel Xeon), summing to 85 s.", "Our DFT code, r²SCAN+rVV10 relaxation (9 atoms, 144 k-points, 2 steps): 7 s on 16 vCPUs (Intel Xeon).", "Our DFT code, r²SCAN+rVV10 single point with band energies, 2 runs (9 atoms, 45 k-points): 13 s (bands at 14 k-points) and 22 s (bands at 37 k-points) on 4 vCPUs (Intel Xeon).", "Our DFT code, r²SCAN+rVV10+SOC single point with band energies (9 atoms, 3×3×3 k-mesh, bands at 8 k-points): 16 s on 16 vCPUs (Intel Xeon).", "Together these used 17 vCPU-minutes."]}}